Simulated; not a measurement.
{"formula": "Cs3SbS4·H2O", "space_group": "P2_1/c", "property": "spin–orbit splittings at the band edges", "method": {"name": "r²SCAN with spin–orbit coupling", "program": "dft", "known_error": "In our tests on 11 semiconductors with no atom heavier than tellurium, r²SCAN's split-off energies were typically 5% under the measured ones (in Carrier and Wei, arXiv:cond-mat/0403409), while its gaps are usually too narrow, and its spin splittings have had only one test against measurement (Sakano et al., arXiv:1205.3005)."}, "notes": ["The bands, and so the gap, were made self-consistent with spin–orbit coupling, with no atom moved.", "The crystal has an inversion, which with time reversal keeps every level twofold, so no band's spins are split.", "Coordinates of k are in the reciprocal axes of the conventional cell.", "The remaining notes are on the crystal's structure and ground state.", "The gap in r²SCAN+rVV10 is typically 20 to 30% too narrow, by our tests."], "values": {"r²SCAN_gap_without_the_coupling_eV": 2.74, "r²SCAN_gap_with_the_coupling_eV": 2.74, "valence_top_at": "near k = (0.42, 0, 0.08)", "conduction_bottom_at": "Γ", "valence_spin_splitting_meV": 0, "valence_spin_splitting_coefficient_α_eV_Å": 0, "conduction_spin_splitting_meV": 0, "conduction_spin_splitting_coefficient_α_eV_Å": 0}, "structure": {"cell": {"a": 9.788, "b": 9.858, "c": 15.957, "beta": 126.96}, "sites": [["Cs", "4e", 0.0763, 0.0845, 0.4259], ["Cs", "4e", 0.2161, 0.5726, 0.4586], ["Cs", "4e", 0.3987, 0.6344, 0.7952], ["Sb", "4e", 0.2503, 0.2095, 0.7767], ["O", "4e", 0.2701, 0.6533, 0.0963], ["H", "4e", 0.3128, 0.5993, 0.1596], ["H", "4e", 0.366, 0.6564, 0.0916], ["S", "4e", 0.0139, 0.6744, 0.7555], ["S", "4e", 0.2159, 0.1785, 0.1363], ["S", "4e", 0.3776, -0.0031, 0.8023], ["S", "4e", 0.4329, 0.1672, 0.4324]], "relaxed_in": "r²SCAN+rVV10", "starting_structure": "a calculated one from the Materials Project"}, "ground_state": {"method": "r²SCAN+rVV10", "program": "dft", "energy_above_hull_meV_per_atom": 0, "magnetic_order": "none"}, "notes_on_the_results": {"notes": ["Without the coupling, neither edge is a threefold level that lies clear of the other bands, so no split-off energy is given."]}, "run_times": {"this_property": ["r²SCAN single point (44 atoms, 8 k-points): 23 s on 4 vCPUs (AMD EPYC).", "r²SCAN single point (44 atoms, 36 k-points): 21 s on 16 vCPUs (AMD EPYC).", "r²SCAN single point with band energies, 2 runs (44 atoms, 8 k-points): 31 s (bands at 35 k-points) and 48 s (bands at 57 k-points) on 16 vCPUs (AMD EPYC).", "r²SCAN+SOC single point with band energies (44 atoms, 8 k-points, with a search for the band edges over many further k-points): 51 s on 16 vCPUs (AMD EPYC).", "Together these used 42 vCPU-minutes."]}}